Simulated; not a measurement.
{"formula": "Y4SbAs2Se", "space_group": "P2/m", "property": "Bader charges", "method": {"name": "r²SCAN+rVV10, with Bader's analysis of the density", "program": "our DFT code", "known_error": "In our tests on over 100 crystals, our DFT code's and VASP's mean charges of an element differed by 0.01 e in the median, and by about 0.3 e at most, in perchlorates, where our DFT code's match a calculation with all the electrons."}, "notes": ["A Bader charge is not an oxidation state: in a salt it's usually smaller, and in an alloy it also counts how the atoms share the space.", "Our own script averages the atoms' charges, and gives any maximum of the density on a bond between two like atoms of a non-metal or metalloid to those atoms.", "Electrons between the atoms, as in an electride, count as an atom's unless the density has a maximum there.", "The values leave out spin–orbit coupling."], "values": {"mean_charges_e": {"Y": 1.78, "Sb": -1.77, "As": -1.92, "Se": -1.51}, "mean_basin_volumes_Å3": {"Y": 15.9, "Sb": 39.3, "As": 33.8, "Se": 33.4}}, "structure": {"cell": {"a": 7.197, "b": 4.153, "c": 7.237, "beta": 109.28}, "sites": [["Y", "2m", 0.2475, 0, 0.736], ["Y", "2n", 0.2579, 0.5, 0.2651], ["Sb", "1a", 0, 0, 0], ["As", "1f", 0, 0.5, 0.5], ["As", "1g", 0.5, 0, 0.5], ["Se", "1e", 0.5, 0.5, 0]], "relaxed_in": "r²SCAN+rVV10", "starting_structure": "a calculated one from the Alexandria database"}, "ground_state": {"method": "r²SCAN+rVV10", "program": "our DFT code", "energy_above_hull_meV_per_atom": 18, "magnetic_order": "none"}, "run_times": {"this_property": ["Our DFT code, r²SCAN+rVV10 single point with Bader charges (8 atoms, 420 k-points): 19 s on 16 vCPUs (AMD EPYC)."]}}